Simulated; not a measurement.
{"formula": "PbMn(SO4)2", "space_group": "P4_32_12", "property": "lattice thermal conductivity", "of": {"temperature_K": 300}, "method": {"name": "the phonons' Boltzmann equation with three-phonon, four-phonon and isotope scattering but none by spins, and wave-like tunnelling between branches, on forces from r²SCAN+U", "program": "The DFT code, phono3py 4.13 and FourPhonon 1.3, with our own scripts for the force constants", "known_error": "In our tests near 300 K, some in PBEsol, crystals that were too anharmonic for this method or had imaginary modes came out at 0.3 to 4 times the measured value."}, "notes": ["Wavevectors q are in the reciprocal axes of the conventional cell.", "The vibrations are calculated without spin–orbit coupling, which can shift them with such heavy atoms.", "The remaining notes are on the crystal's structure and ground state.", "In our tests on oxides of divalent Mn or Ni, the gap in r²SCAN with a U was mostly too narrow, by up to 1.8 eV.", "With spin–orbit coupling a gap in r²SCAN+U is usually too narrow, so it needn't be nearer the real one than the gap without.", "r²SCAN+U can choose the wrong magnetic order, or give one to a crystal that really has none."], "caution": "Some of these results are doubtful; see the notes after them.", "values": {"conductivity_W_per_m_K": null}, "structure": {"cell": {"a": 6.774, "c": 13.818}, "sites": [["Pb", "4a", 0.2492, 0.2492, 0], ["Mn", "4a", 0.6659, 0.6659, 0], ["S", "8b", 0.1744, 0.7543, 0.0073], ["O", "8b", 0.0099, 0.3599, 0.4953], ["O", "8b", 0.1107, 0.1597, 0.2644], ["O", "8b", 0.115, 0.7905, 0.5767], ["O", "8b", 0.1212, 0.8295, 0.4049]], "relaxed_in": "r²SCAN+U (U = 1.7 eV on Mn)", "starting_structure": "a measured one from the Crystallography Open Database"}, "ground_state": {"method": "r²SCAN+U", "program": "dft", "energy_above_hull_meV_per_atom": 0, "magnetic_order": "antiferromagnetic"}, "notes_on_the_results": {"notes": ["The conductivity isn't settled, since the calculation gives its phonons a mean width of 9.3% of their frequencies, which is too wide for the method, whose limit is 8%. That width may be the method's error, since the crystal has stiff bonds, with phonons up to 1208 cm⁻¹, and where such bonds swing, as in a molecular ion, this method can overstate four-phonon scattering. Without four-phonon scattering, whose calculated rates are unsure once they are so high, the mean width would be 4.1%. The fitted force constants give no imaginary phonon.", "The solution itself came to 0.94 W/(m K), as a mean over directions. That and the figures below may be far off, and count as no values. In our tests, crystals that were too anharmonic mostly came out at 0.4 to 0.9 times their measured conductivities, but CuI at 4 times. The force constants were fitted to the forces in 18 randomly displaced supercells, with Born charges found by perturbation theory with PBEsol+U, on the crystal as relaxed in that, with a U of 3.9 eV on Mn.", "By direction, the solution came to 0.94 W/(m K) in the plane of a and b, and 0.94 along c.", "The forces are those of the antiferromagnetic state that was calculated, at 0 K. Its spins then have less symmetry than the crystal, so the fit averages the force constants over their domains, and misses the harmonic forces by 0.3%. Heat that the spins carry is left out, and so is their scattering of phonons. That scattering would lower the lattice's part, above all where the spins are disordered. In our test at 300 K, MnF₂, MnO and MnTe, and NiO and Fe₂O₃ with a U, came out at 0.7 to 1.4 times their measured conductivities, but Cr₂O₃ at 3.4 times.", "The heat capacity is 2.12 MJ/(m³ K). In displacements as large as classical thermal motion's, the cubic forces are 13% of the harmonic ones. The strongest bonds set that figure, which says little of a loosely held atom. Over all the modes, most of which carry little heat, the phonons' widths are on average 9.3% of their frequencies, and would be 4.1% without four-phonon scattering. Four-phonon collisions make 32% of the scattering of those that carry the heat.", "Half of the heat is carried by phonons below 37 cm⁻¹, and nine tenths below 260, in a spectrum that reaches 1208 and whose widest gap runs from 660 to 990. Half is carried by free paths of over 4.5 nm, in modes that hold 0.74% of the heat capacity. Half is carried by phonons that are faster than 1.7 km/s, and half by those that live longer than 3.2 ps. These medians follow whichever modes still carry the heat, so more scattering can raise them.", "By frequency, in steps of 50 cm⁻¹ from zero, the shares of the heat are 62, 13, 6, 5, 2, 3, 0, 0, 1 and 4%, with 3% above 500. By branch, counted from the lowest at each wavevector, the first 6 carry 27, 20, 8, 2, 2 and 2%, and the other 138 together 38%.", "These are the 8 modes with the largest shares of the heat on this mesh of 75 wavevectors, each with its number of equivalent wavevectors, its frequency, speed and lifetime, and their joint share: branch 2 at q = (1/5, 0, 0), ×4, 22 cm⁻¹, 2.0 km/s, 15 ps, 10.7%; branch 1 at q = (0, 0, 1/3), ×2, 15 cm⁻¹, 1.9 km/s, 29 ps, 7.0%; branch 1 at q = (1/5, 0, 1/3), ×8, 26 cm⁻¹, 1.7 km/s, 8.7 ps, 6.9%; branch 1 at q = (1/5, 0, 0), ×4, 19 cm⁻¹, 1.8 km/s, 13 ps, 6.9%; branch 2 at q = (0, 0, 1/3), ×2, 16 cm⁻¹, 1.7 km/s, 25 ps, 5.3%; branch 3 at q = (1/5, 0, 1/3), ×8, 37 cm⁻¹, 1.9 km/s, 3.7 ps, 3.7%; branch 9 at q = (1/5, 0, 1/3), ×8, 56 cm⁻¹, 2.5 km/s, 1.7 ps, 3.0%; branch 1 at q = (1/5, 1/5, 0), ×4, 26 cm⁻¹, 1.7 km/s, 6.9 ps, 2.7%. The modes nearest Γ also stand for the longer waves that the mesh misses, so their shares, and those of the lowest frequencies, depend on the mesh. The four-phonon rates are sampled at random, so the lifetime and share of a mode that is scattered mostly that way can be far off.", "It would be 28% higher without four-phonon scattering, the same with one isotope of each element, and the same by relaxation times, which treat every collision as resisting the flow. Tunnelling between modes gives 57% of it, or 0.54 W/(m K), which is left out of the shares of the heat above. Our own correction for the longest sound waves, which phono3py's mesh samples poorly, gives 9% of the conductivity. In grains of 100 nm, whose walls scatter every phonon, it is 0.89 W/(m K), or 95% as much. That includes 0.54 W/(m K) of tunnelling, which was calculated again with the walls' scattering added to the modes' widths. Of the heat in those grains, tunnelling aside, half is carried below 41 cm⁻¹ and nine tenths below 276, and the lowest three branches carry 49%. With tunnelling, the conductivity within such a grain is 0.90 W/(m K) along a, 0.90 along b and 0.87 along c. Tunnelling isn't calculated again for the mean values without four-phonon scattering and with one isotope of each element, but is held at 0.54 W/(m K).", "By the fitted force constants, the lowest optical mode at Γ is 25 cm⁻¹, moving the atoms mostly perpendicular to c, with 84% of its kinetic energy on Pb and 11% on O; and the lowest mode of the waves that double the cell, at Z, is 22 cm⁻¹, moving the atoms mostly perpendicular to c, with 64% of its kinetic energy on Pb and 20% on O. Under 40 cm⁻¹ the fit can be off by tens of cm⁻¹, and can hide a weak instability. A mode can be low because its atoms are heavy, so these shares needn't show which atom is held most loosely.", "At 300 K its phonons are strongly damped. Heat then also shifts their frequencies, which is left out, and can change the value by a third or more. The widths and the four-phonon share may be too high, and the conductivity too low, since the crystal has stiff bonds, with phonons up to 1208 cm⁻¹, and where such bonds swing, as in a molecular ion, this method can overstate four-phonon scattering.", "A separate calculation of its harmonic spectrum, by frozen waves, found no imaginary mode at its own wavevectors.", "The remaining notes are on the crystal's structure and ground state.", "The ground state's band edges weren't searched for again with spin–orbit coupling, so its gap with that may be too wide."]}, "run_times": {"this_property": ["Drawing of randomly displaced supercells: 9 s on 4 vCPUs (AMD EPYC).", "r²SCAN+U single point, 22 runs (spin-polarised): from 58 s (288 atoms, 1 k-point) to 9.8 min (480 atoms, 2 k-points) on 16 vCPUs (Intel Xeon), summing to 86 min.", "PBEsol+U single point, 2 runs (96 atoms, spin-polarised): 23 s (8 k-points) and 93 s (36 k-points) on 16 vCPUs (Intel Xeon).", "PBEsol+U relaxation (96 atoms, 8 k-points, spin-polarised, 5 steps): 51 s on 16 vCPUs (Intel Xeon).", "PBEsol+U single point with band energies, 3 runs (96 atoms, 36 k-points, spin-polarised): from 3.3 min (bands at 12 k-points) to 12 min (bands at 75 k-points) on 16 vCPUs (Intel Xeon), summing to 24 min.", "PBEsol+U DFPT permittivity and Born charges with their ground state (96 atoms, 8 k-points, further k-points of its own for the field's response, spin-polarised): 3.6 min on 16 vCPUs (Intel Xeon).", "phono3py and FourPhonon, phonon Boltzmann transport with three-phonon scattering and randomly sampled four-phonon processes, after a fit of force constants to given forces (48 atoms, 75 three-phonon q-points): 7.7 min on 16 vCPUs (AMD EPYC).", "Together these used 33 vCPU-hours."]}}